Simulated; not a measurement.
{"property": "core-level binding energies and their shifts (XPS)", "surface": "amorphous InGaZnO₄ with 6.9 OH per nm²", "species": "CoCp(CO)2 (dicarbonyl(cyclopentadienyl)cobalt), adsorbed whole. No atom of it is within bonding distance of the surface. It accepts 1 hydrogen bond.", "structure_from": "r²SCAN+rVV10 in our DFT code relaxed it, after a search with a learned potential. It's the lowest structure found in which the adsorbate stays whole, and its reactions, which may lead lower, weren't searched for. In that functional it lies at -0.92 eV from the clean slab and the free adsorbate.", "series": ["Core levels after adsorption of CoCp(CO)2 on hydroxylated amorphous oxides, changing the oxide"], "slab": "The slab was cut from a glass that the learned potential PET-MAD-S 1.6 quenched from the melt, and that r²SCAN+rVV10 relaxed to zero stress. Its lower part is held, and carries three split water molecules. That potential placed the water, and annealed the slab, and r²SCAN+rVV10 then chose among several forms. Here its cell has 57 O, 12 Zn, 12 In, 12 Ga, 19 H, Co and 7 C in all, on 1.16 nm², which makes 0.86 of the added species per nm². This is one patch of 1.2 nm² of one glass, whose sites differ from each other and from other patches'. The clean face is metastable, as a rearranged form of a slab of 105 atoms lies about 0.4 eV lower in r²SCAN+rVV10.", "definition": "A binding energy is the energy that takes one electron out of that atom's core shell, with the other electrons relaxed and the nuclei held, as in the main line of an X-ray photoelectron spectrum (XPS). It counts from the clean face's vacuum level, with the substrate's own lines held where they are on the clean face, as spectra are aligned in practice. A measured spectrum counts from the sample's Fermi level, and so lies several eV lower, so it's the distances between the lines here, the substrate's included, that compare with one. A shift is this line less the other, so that a positive one is a higher binding energy. Its initial-state part is the change in the depth of the shell's Kohn–Sham level without a hole, and its final-state part is the rest, which is negative where the hole is better screened. Satellites, multiplets and vibrations are left out.", "method": "Plane-wave PAW DFT in VASP 6.6.1, in r²SCAN, HSE06 and PBEsol, all on that one structure, with a cutoff of 450 eV, real-space projectors, Gaussian smearing of 0.05 eV, the Γ point, and the Coulomb kernel cut off across the vacuum. The PAW files are O, Zn, In_d, Ga_d, H, Co and C. Each energy is the difference of two self-consistent total energies, with and without the hole (ΔSCF). The hole is spherical and has no spin, and the rest of the core is frozen. The runs have no spin. The electron leaves the slab. Our own classical correction turns the thin slab, with a hole in every cell, into a thick solid with one hole. It treats the hole as a charge in a layered dielectric (after Komsa and Pasquarello, Phys. Rev. Lett. 110, 095505, 2013), whose permittivity is the slab's own answer to a field in r²SCAN. With a hole the bands' fillings are held, with few or no empty bands, so VASP's warnings of too few bands and of their order are expected. The energy is minimised until a step gains under 3 meV, or for at most 16 steps (twice, if those still gain over 30), in PBEsol from the ground state's orbitals, and then in each other functional from the last one's. That aims at the state which grows out of the ground state, though where the hole pulls an empty level down, electrons can drift into it. Charges are Bader's, from critic2, and count the hole's own. They're only a rough guide to a shift, since a hole makes its atom's basin swell, and the border between two atoms of one element moves easily. So a species' gain of Bader electrons overstates what the hole draws from the slab, most of all where its atom is bonded to the surface. A bond here is a distance within about 0.4 Å of the sum of two covalent radii.", "scale": "The calculation gives only differences, so each functional is made to match one measured line of each element, which no shift depends on: Co 2p3/2 at 778.06 eV from the Fermi level in CoTe₂ (as given by Shelke et al., 2025), with HSE06 made to match r²SCAN on CoCp(CO)2 gas instead; O 1s at 539.9 eV in H2O gas (as given by Ozaki et al., 2016); C 1s at 290.84 eV in CH4 gas (as given by Wang and Chong, 2025); Ga 2p3/2 at 1116.4 eV from the Fermi level in gallium (as given by the X-Ray Data Booklet), with HSE06 made to match r²SCAN on GaMe3 gas instead; In 3d5/2 at 443.9 eV from the Fermi level in indium (as given by the X-Ray Data Booklet), with HSE06 made to match r²SCAN on InMe3 gas instead; Zn 2p3/2 at 1021.8 eV from the Fermi level in zinc (as given by the X-Ray Data Booklet), with HSE06 made to match r²SCAN on ZnMe2 gas instead. ", "known_errors": "Our lab check was on OH, water and small molecules on oxides, half of them on TiO₂. r²SCAN missed 14 measured shifts between two lines of one element in one sample by 0.30 eV on average, or 11% of their mean size (HSE06 by 0.31 eV and PBEsol by 0.29 eV), and by 1.1 at most, and had the right sign in 14 of the 14 of 0.2 eV or more. It missed 4 distances between lines of unlike elements by 0.34 eV on average, or 0.16% (HSE06 by 0.26 eV and PBEsol by 0.53 eV), and by 0.5 at most. That met our own marks. It had no case like this one, with such a species on this sort of substrate, so these values' errors may be larger. A transition metal's own line in a compound is less sure: r²SCAN missed 6 measured shifts of Ti, Cr, Fe and Co between gases by 0.45 eV on average, or 18% (HSE06 by 0.30 eV). The scale of Co, Ga, In and Zn is set in a metallic crystal, and carries over to other materials less well. On such scales r²SCAN's binding energies of gases were off from measurements by -0.1 to +0.1 eV for Sn, -1.2 to -0.3 eV for Ti, -1.1 to -0.3 eV for Cr, +0.3 to +0.4 eV for Fe and +0.2 to +0.9 eV for Co (at most 0.3%), and no other element was tested. A distance between such a line and another element's has that error too, and shifts between like compounds should be surer. On the molecules by which we chose the PAW files, r²SCAN's shifts differed on average from those of all-electron PySCF, whose whole core relaxes, by 0.04 eV for Co (5%; 2 molecules; 0.17 eV in the final-state part alone), 0.03 eV for O (2%; 8 molecules; 0.05 eV in the final-state part alone), 0.05 eV for C (1%; 10 molecules; 0.03 eV in the final-state part alone), 0.04 eV for Ga (2%; 4 molecules; 0.29 eV in the final-state part alone), 0.04 eV for In (2%; 3 molecules; 0.08 eV in the final-state part alone) and 0.14 eV for Zn (6%; 3 molecules; 0.29 eV in the final-state part alone). In tests on a few insulators and semiconductors, a line moved by 0.03 eV on average and 0.16 at most with the holes twice as far apart, at the same coverage (21 holes, in PBEsol); by 0.03 eV on average and 0.10 at most with a thicker slab (9 holes, in PBEsol); by 0.01 eV on average and 0.08 at most with a finer k-mesh (15 holes, in PBEsol); by 0.03 eV on average and 0.13 at most with a cutoff of 600 eV and exact projectors (9 holes, in r²SCAN). Between our thin slabs of one compound, the distance of the substrate's own lines from each other varies by up to about 0.4 eV (0.7 in SrTiO₃). No shift of a surface species from a free molecule was checked against measurements, and such a one also has the error of the face's vacuum level. The lines are for this coverage, and include the field of the species in the other cells. In three PBEsol tests outside metals, a quarter of the coverage moved a line by 0.14 to 0.37 eV, or 14 to 27% of the species' change to the vacuum level. A line also depends on its structure: bonds 0.02 Å shorter moved one molecule's Hf 4f by 0.22 eV.", "substrate": {"about": "Its own lines are of a hole on one atom near the clean slab's middle, which is only 5 Å under its outermost atoms, moved by their initial-state shifts to the mean of that element's atoms there.", "binding_energy_eV": {"In 3d5/2": {"r²SCAN": 448.97, "HSE06": 449.05, "PBEsol": 448.82}, "Ga 2p3/2": {"r²SCAN": 1121.72, "HSE06": 1121.84, "PBEsol": 1121.49}, "Zn 2p3/2": {"r²SCAN": 1025.85, "HSE06": 1025.97, "PBEsol": 1025.75}, "O 1s": {"r²SCAN": 534.55, "HSE06": 534.54, "PBEsol": 534.64}}, "standard_deviation_of_those_atoms'_levels_in_r²SCAN_eV": {"In": 0.35, "Ga": 0.36, "Zn": 0.21, "O": 0.43}, "electronic_permittivity_in_the_slab's_middle_in_r²SCAN": 4.0, "change_of_the_vacuum_level_from_the_clean_face's_in_r²SCAN_eV": -0.59}, "lines": [{"line": "Co 2p3/2", "atom": "Co1", "which_is": "Co in CoCp(CO)2 (which has no bond to the surface), bonded to 7 C", "atoms_like_it_with_itself": 1, "bond_lengths_ang": {"C": "1.71 to 2.10"}, "height_over_the_clean_face's_outermost_heavy_atom_ang": 1.6, "binding_energy_eV": {"r²SCAN": 786.17, "HSE06": 786.2, "PBEsol": 786.05}, "shifts": [{"from": "free CoCp(CO)2's Co bonded to 7 C", "eV": {"r²SCAN": -0.3, "HSE06": -0.28, "PBEsol": -0.38}, "initial-state_part_in_r²SCAN_eV": 0.75, "final-state_part_in_r²SCAN_eV": -1.05}], "in_r²SCAN": {"bader_charge_without_and_with_the_hole_e": [0.56, 0.47], "species'_gain_of_bader_electrons_with_the_hole": 0.09, "correction_for_the_hole's_images_already_included_eV": 3.16}}, {"line": "O 1s", "atom": "O2", "which_is": "O in CoCp(CO)2 (which has no bond to the surface), bonded to C", "atoms_like_it_with_itself": 2, "bond_lengths_ang": {"C": [1.15]}, "height_over_the_clean_face's_outermost_heavy_atom_ang": 0.3, "binding_energy_eV": {"r²SCAN": 538.65, "HSE06": 538.74, "PBEsol": 538.6}, "shifts": [{"from": "the substrate's own line", "eV": {"r²SCAN": 4.1, "HSE06": 4.2, "PBEsol": 3.96}, "initial-state_part_in_r²SCAN_eV": 3.02, "final-state_part_in_r²SCAN_eV": 1.08}, {"from": "free CoCp(CO)2's O bonded to C", "eV": {"r²SCAN": -0.38, "HSE06": -0.37, "PBEsol": -0.49}, "initial-state_part_in_r²SCAN_eV": 0.61, "final-state_part_in_r²SCAN_eV": -0.99}], "in_r²SCAN": {"bader_charge_without_and_with_the_hole_e": [-1.18, -0.7], "species'_gain_of_bader_electrons_with_the_hole": 0.08, "correction_for_the_hole's_images_already_included_eV": 3.12}}, {"line": "C 1s", "atom": "C3", "which_is": "C in CoCp(CO)2 (which has no bond to the surface), bonded to O and Co", "atoms_like_it_with_itself": 2, "bond_lengths_ang": {"O": [1.15], "Co": [1.72]}, "height_over_the_clean_face's_outermost_heavy_atom_ang": 0.8, "doubt": "Its energy was slow to settle, probably as electrons drifted into a level that the hole pulls down. So every functional's value may include some or all of that transfer, and a measured line may be split, or lie higher. ", "binding_energy_eV": {"r²SCAN": 292.47, "HSE06": 292.9, "PBEsol": 292.42}, "shifts": [{"from": "free CoCp(CO)2's C bonded to O and Co", "eV": {"r²SCAN": -0.35, "HSE06": -0.32, "PBEsol": -0.45}, "initial-state_part_in_r²SCAN_eV": 0.67, "final-state_part_in_r²SCAN_eV": -1.02}], "in_r²SCAN": {"bader_charge_without_and_with_the_hole_e": [0.98, 0.39], "species'_gain_of_bader_electrons_with_the_hole": 0.1, "correction_for_the_hole's_images_already_included_eV": 3.15}}, {"line": "C 1s", "atom": "C4", "which_is": "C in CoCp(CO)2 (which has no bond to the surface), bonded to H, 2 C and Co", "atoms_like_it_with_itself": 5, "bond_lengths_ang": {"H": [1.08], "C": [1.42, 1.42], "Co": [2.09]}, "height_over_the_clean_face's_outermost_heavy_atom_ang": 3.5, "binding_energy_eV": {"r²SCAN": 290.31, "HSE06": 290.31, "PBEsol": 290.34}, "shifts": [{"from": "free CoCp(CO)2's C bonded to H, 2 C and Co", "eV": {"r²SCAN": -0.59, "HSE06": -0.56, "PBEsol": -0.67}, "initial-state_part_in_r²SCAN_eV": 0.28, "final-state_part_in_r²SCAN_eV": -0.87}], "in_r²SCAN": {"bader_charge_without_and_with_the_hole_e": [-0.06, -1.24], "species'_gain_of_bader_electrons_with_the_hole": 0.08, "range_of_the_like_atoms'_initial-state_shifts_from_this_one_eV": [-0.08, 0.26], "correction_for_the_hole's_images_already_included_eV": 3.31}}], "agreement_of_the_functionals": {"shifts_whose_sign_they_agree_on": 5, "shifts_whose_sign_they_disagree_on": 0, "their_mean_span": "0.14 eV, or 12% of the shifts' mean size"}, "clean_face's_top_atoms'_binding_energies_in_r²SCAN_eV": ["O bonded to H, Ga and In, 2.7 Å deep: 535.99", "O bonded to H, Ga and In, 0.3 Å deep: 537.20", "O bonded to H and Ga, 0.0 Å deep: 536.09", "O bonded to H and Ga, 0.4 Å deep: 536.46", "O bonded to H and 2 Zn, 1.8 Å deep: 536.45", "O bonded to H, In and Zn, 0.5 Å deep: 535.83"], "structure": {"about": "In Å, with z along the outward normal. The atoms with lines are numbered, and the rest of the species and the slab's nearest atoms follow.", "cell_ang": [[10.829, 0.0, 0.0], [0.318, 10.751, 0.0], [0.0, 0.0, 26.0]], "atoms": ["Co1 0.00 0.00 0.00", "O2 2.53 -0.12 -1.34", "C3 1.50 -0.05 -0.84", "C4 -0.15 0.94 1.85", "C -1.41 0.43 1.44", "C 0.28 1.85 0.85", "C -0.75 1.94 -0.16", "C -1.79 1.07 0.21", "H -1.99 -0.32 1.96", "H 0.40 0.66 2.74", "H 1.22 2.37 0.80", "H -0.69 2.54 -1.05", "H -2.71 0.92 -0.34", "C -0.30 -1.67 -0.23", "O -0.46 -2.80 -0.37", "H -10.18 6.43 -1.52", "O -4.46 0.90 -1.90", "H -1.22 -0.10 -2.03", "O -8.97 2.96 -1.51", "H -9.41 3.83 -1.49", "H -5.18 0.79 -1.27", "Ga -7.71 0.05 -4.11", "O -1.68 -0.06 -2.89", "O -9.98 5.63 -2.02", "O -9.51 -0.35 -4.12", "O -6.99 1.64 -3.59", "O -6.36 -1.19 -3.70", "In -3.76 -0.73 -3.05", "H -12.71 5.48 -2.56", "Ga -7.61 3.11 -2.66"]}, "run_times": ["the ground state of a slab in VASP, in PBEsol and then r²SCAN and then HSE06, with its answer to a field (120 atoms): 1,636 s on 16 vCPUs (AMD EPYC).", "a core hole of a slab in VASP, in PBEsol and then r²SCAN and then HSE06, 4 runs (120 atoms): 1,263 to 1,846 s each on 16 vCPUs (AMD EPYC, Intel Xeon)."]}